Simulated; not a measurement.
{"formula": "Er(SO4)(OH)", "space_group": "P2_1/c", "property": "relaxed structure and formation energy", "method": {"name": "r²SCAN", "program": "our DFT code", "known_error": "On compounds of trivalent lanthanides with 4f in the core in our tests, it missed measured volumes by 1.5% and five formation enthalpies by 0.1 eV per atom on average. Its competing phases and elements may have used any of our builds. Put on one zero, their energies agreed within 0.13 meV per atom in nine of ten, but about one magnetic run in fifty ended in another state."}, "notes": ["The hull is built from a list of measured and predicted phases of these elements, in the same method. Most of those were relaxed by a learned potential and then loosely by DFT, which in a few left the potential's cell as it was.", "A label such as Er1 counts that element's sites, in the structure's order.", "Our list of phases has no other structure of this formula, so none was compared.", "Er is calculated as trivalent, with its 4f electrons held in the core, so their moment and levels are left out. Its PAW file is pslibrary's, regenerated with an added f projector that was set by agreement with VASP.", "Holding 4f in the core leaves false steps in formation energy from one lanthanide to the next. In our tests against measurement, and relative to La₂O₃, the sesquioxides in plain r²SCAN are bound too weakly by 0.4 eV for each Pr, 0.25 for Nd and 0.1 for Sm, and too strongly by up to 0.1 for Tb to Er and 0.2 for Tm. Gd's and Lu's, with 4f in the valence, are 0.15 and 0.2 too weak on that scale. The steps are smaller in alloys. The energy above the hull mostly cancels these steps. A frozen 4f shell overstates the lanthanides' contraction. In our r²SCAN tests against measured cells, insulators' volumes were typically 2% too large with Pr or Nd and 1 to 2% too small with Dy to Tm, against 0.5% too large with Y, La or Lu.", "The gap in r²SCAN is usually too narrow, but the 4f levels that are left out, above all Pr's and Tb's, can really lie inside a wide gap, and make the real one narrower still."], "values": {"formation_energy_eV_per_atom": -2.311, "energy_above_hull_meV_per_atom": 0, "band_gap_eV": 6.49, "gap_is_direct": true, "least_direct_gap_eV": 6.49, "density_g_per_cm3": 5.4, "volume_Å3_per_atom": 10.77, "magnetic_order_without_4f_moments": "none", "dimensions_of_bonding": 3, "is_polar": false, "nearest_neighbours_Å": {"H–O": 0.97, "S–O": 1.46, "Er–O": 2.22}, "neighbours": {"Er1": "8 O (7 at 2.22 to 2.37 and 1 at 2.69 Å) [1 more O at 3.37 Å]", "Er2": "8 O at 2.25 to 2.69 Å", "H1": "1 O at 0.97 Å, facing 1 O at 2.12 Å (O–H···O 111°)", "H2": "1 O at 0.97 Å, facing 1 O at 2.30 Å (O–H···O 164°)", "S1 and S2": "4 O at 1.46 to 1.50 Å", "O1 and O9": "1 H at 0.97 Å and 3 Er at 2.28 to 2.36 Å", "O2, O4, O6, O7, O8 and O10": "1 S at 1.46 to 1.48 Å and 1 Er at 2.22 to 2.29 Å", "O3": "1 S at 1.50 Å and 2 Er at 2.37 and 2.69 Å", "O5": "1 S at 1.49 Å and 2 Er at 2.42 and 2.69 Å"}, "shortest_distances_of_other_pairs_Å": {"Er–Er": 3.62}, "lowest_mixture_of_other_formulas": [{"formula": "Er2(SO4)3·4H2O", "space_group": "P-1", "share_of_atoms": 0.453, "formation_energy_eV_per_atom": -1.821, "structure_is_from": "the Materials Project"}, {"formula": "Er2O2(SO4)", "space_group": "C2/c", "share_of_atoms": 0.281, "formation_energy_eV_per_atom": -2.985, "structure_is_by_analogy": true}, {"formula": "Er2(SO4)3", "space_group": "Pbcn", "share_of_atoms": 0.266, "formation_energy_eV_per_atom": -2.342, "structure_is_from": "the Materials Project"}], "energy_above_that_mixture_meV_per_atom": -24}, "measured": ["Measured at 90 K: a = 7.955 Å, b = 10.891 Å, c = 10.954 Å and β = 132.55° (Zehnder et al., Inorganic Chemistry, 2011; COD 4324286). The relaxed volume is 1.4% smaller. In the measured cell, the relaxed fractional coordinates put every atom but H within 0.05 Å of its measured place, and every H within 0.14 Å. A measured place of H is often rough, above all where it was found with X-rays, which hardly see H and put it too near the atom that it is bonded to.", "Measured: volume 10.92 Å³/atom (90 K, diffraction)."], "structure": {"cell": {"a": 7.894, "b": 10.875, "c": 10.858, "beta": 132.34}, "sites": [["Er", "4e", 0.2131, 0.0623, 0.3724], ["Er", "4e", 0.2779, 0.5738, 0.5901], ["H", "4e", 0.0428, 0.119, 0.879], ["H", "4e", 0.4484, 0.5868, 0.142], ["S", "4e", 0.1344, 0.1694, 0.6354], ["S", "4e", 0.411, 0.6919, 0.367], ["O", "4e", 0.0306, 0.544, 0.6303], ["O", "4e", 0.0494, 0.5935, 0.9014], ["O", "4e", 0.0991, 0.2006, 0.1592], ["O", "4e", 0.1237, 0.1703, 0.4949], ["O", "4e", 0.2323, 0.6274, 0.3528], ["O", "4e", 0.3171, 0.741, 0.2046], ["O", "4e", 0.3569, 0.1226, 0.7846], ["O", "4e", 0.4045, 0.1051, 0.0733], ["O", "4e", 0.4855, 0.0114, 0.3576], ["O", "4e", 0.4985, 0.7055, 0.9843]], "relaxed_in": "r²SCAN", "before_relaxation": {"source": "a measured one from the Crystallography Open Database", "space_group": "P2_1/c", "cell": {"a": 7.955, "b": 10.891, "c": 10.954, "beta": 132.55}, "sites": [["Er", "4e", 0.2118, 0.062, 0.3724], ["Er", "4e", 0.2773, 0.5755, 0.5897], ["H", "4e", 0.0265, 0.1258, 0.8665], ["H", "4e", 0.4601, 0.5939, 0.1473], ["S", "4e", 0.1339, 0.1706, 0.6344], ["S", "4e", 0.409, 0.6906, 0.3659], ["O", "4e", 0.0306, 0.5456, 0.6303], ["O", "4e", 0.0482, 0.5935, 0.9027], ["O", "4e", 0.0951, 0.1997, 0.1568], ["O", "4e", 0.1252, 0.1718, 0.4962], ["O", "4e", 0.2286, 0.6276, 0.3508], ["O", "4e", 0.3174, 0.7367, 0.2037], ["O", "4e", 0.3585, 0.1261, 0.7853], ["O", "4e", 0.4067, 0.1036, 0.0709], ["O", "4e", 0.4858, 0.0131, 0.3575], ["O", "4e", 0.4932, 0.7059, 0.9798]]}}, "notes_on_the_results": {"notes": ["DFT reaches this structure both by itself and after a learned potential has taken the relaxation's first steps. No distortion of lower symmetry was looked for, except any that an order of spins or orbitals brings, so the crystal may be unstable against one.", "Through its 8 O, each Er shares a face with 1 Er, edges with 2 Er, and corners with 1 Er and 5 S. Through its 4 O, each S shares corners with 5 Er.", "The formation energy is relative to hcp Er (taken without spin, though weak 5d moments would lower that metal by about 20 meV per atom in r²SCAN with 4f frozen), H₂ molecules, orthorhombic S₈ and O₂ molecules.", "The relaxed crystal is itself among the listed phases, one from the Materials Project, and the Materials Project or the COD lists a sample in its space group.", "No moments survive from a start with parallel spins.", "The band gap is direct, at Γ."]}, "run_times": {"relaxation_and_ground_state": ["The learned potential PET-OMat, first guess at the structure, which DFT may not use (64 atoms): 27 s on 4 vCPUs (AMD EPYC).", "Our DFT code, r²SCAN single point, 3 runs (64 atoms): from 16 s (60 k-points) to 23 s (16 k-points, spin-polarised) on 16 vCPUs (AMD EPYC), summing to 61 s.", "Our DFT code, r²SCAN relaxation, 2 runs (64 atoms): 20 s (8 k-points, 6 steps) and 26 s (16 k-points, 7 steps) on 16 vCPUs (AMD EPYC).", "Our DFT code, r²SCAN single point with band energies, 2 runs (64 atoms, 16 k-points): 12 s (bands at 5 k-points) and 42 s (bands at 68 k-points) on 16 vCPUs (AMD EPYC).", "Together these used 45 vCPU-minutes."]}}